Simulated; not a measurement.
{"property": "capture of carriers at a defect's level", "host": "Hf₀.₅Zr₀.₅O₂ in hafnia's polar orthorhombic form, with Hf and Zr in alternate (001) planes", "formula": "HfZrO4", "space_group": "Pc", "defect": "F on a site of O next to a vacancy of O", "symbol": "F_O–v_O", "level": "(-1/-2)", "lies_on": "site 1 of O's 4 kinds (1 Hf and 2 Zr at a mean 2.11 Å in the crystal) and site 3 of O's 4 kinds (2 Hf and 2 Zr at a mean 2.19 Å in the crystal)", "method": "Every value is calculated by DFT, and not measured, in our plane-wave PAW DFT code. Each is under its method's name: the screened hybrid HSE06; DD-r²SCAN, which is r²SCAN with a share of 1/ε∞ = 0.205 of unscreened exact exchange; the middle-range hybrid HISS; or plain r²SCAN, whose gap is too narrow. The cell has 144 sites, on r²SCAN's lattice, with one mean-value k-point and smooth cutoffs centred on 510 eV (HSE06 and HISS) and 570 eV (DD-r²SCAN and r²SCAN). Each charge's start came from a search of many sites, shapes and spins in r²SCAN and HSE06, on an earlier build. HSE06 relaxed those starts. To find two states that a downhill path joins, one charge's structure is then given the other charge and relaxed. Each method relaxed both states at those spins, and followed each along the line through the minima, with closed shells kept unpolarised. Lower electronic states were searched for at both minima's structures, and not at the other points. The points take a looser SCF tolerance than the default, which moved a test's energy by under 0.2 meV. Where the carrier leaves its orbital on the defect, the difference of the two curves is extended as a straight line. Levels have Kumagai and Oba's correction (Phys. Rev. B 89, 195205), and count from that method's own band edges. The ions beyond the cell are added, as a second vibration that a point charge displaces, to the relaxation energies, Huang–Rhys factors, light, barriers and cross-sections. Cross-sections follow Alkauskas, Yan and Van de Walle (Phys. Rev. B 90, 075202), on each method's anharmonic curves. All take HSE06's electron–phonon coupling with the bands within 26 meV of the edge, uncorrected for the cell's charge, and a point charge's Sommerfeld factor at HSE06's harmonic mean mass. That analysis is by our own code. There is no spin–orbit coupling, dispersion term, vibrational entropy or narrowing of the gap by vibrations.", "lab_check": {"result": "This kind missed most of the marks that were set before it was compared with measurements. Only its levels passed. The figures are HSE06's, mostly for Si, Ge and GaN, and no gate oxide or silicon nitride was checked.", "levels": "Passed in HSE06 and DD-r²SCAN, and missed in the other two. 55 of 57 were found, and missed by 0.13 eV on average (10% of the gap), and by up to 0.67. DD-r²SCAN's missed by 0.13, HISS's by 0.18 and r²SCAN's by 0.28. Differences within a host missed by 0.14 eV, which is 90% of their mean size, though those over 0.2 eV had the right sign in 93% of pairs. The only three in oxides (Ga₂O₃ and ZnO) were all about 0.4 eV too shallow (34 to 71% of their depth). HSE06's gaps of GaN and AlN are 8% too narrow, and the other hybrids' 5 to 16% too wide. Oxides' gaps may be further off.", "relaxation_energies": "Missed. 20 were too large by 0.17 eV on average (53% of the measured mean), as an offset and not a factor, and the other hybrids' were larger still. In GaN about 0.07 eV of that comes from how the measured ones are defined. Changes within a host were good to 28%, and those over 0.1 eV had the right sign in 96% of pairs. Ten phonon energies were 37% too low, largely as they leave out the ions beyond the cell.", "light": "Missed. All 16 energies were too low, by 0.45 eV on average (17%; DD-r²SCAN's missed by 12% and HISS's by 11%) and by up to 1.3 in ZnO, though changes over 0.2 eV within a host all had the right sign. Ten widths in GaN were within 11% on average, but their order was unreliable.", "cross_sections": "Missed badly. 30 of 44 got a value. The 16 that release under three times their relaxation energy were off by a median factor of 10, and by up to 10⁵. The other 14 were off by a median factor of about 6,000, and by up to 10¹⁰ or more, nearly all too low, as were all 7 at attractive centres.", "barriers": "Missed. The cross-sections' own had a value for only 11, which missed by 0.02 eV on average, or as much as their size. Of the 16 classical barriers on the curves, 8 were under 0.1 eV, and the rest were 0.12 to 2.3 eV. So a high barrier or a small cross-section here doesn't show that the real capture is slow."}, "known_error": "A random sample, of 69 levels of 25 defects, was repeated in HSE06 in a cell about twice as large, at one k-point. In gaps over 2 eV the levels moved by 0.3% of the gap on average, the relaxation energies by 1.5% of their mean and the barriers by 5% of theirs. In narrower gaps those were 1.3%, 7% and 27%, the last mostly in a few cases. Cross-sections typically moved under twofold, but at worst by over 10⁵ (in Ge). By the later, fuller set of those repeats, about one in nine distances between the minima, and one in seven Huang–Rhys factors, moved by 10% or more. Searching 26 crossings in all coordinates changed their barriers by about 20% of their mean, and lowered 5 by over 0.1 eV. In a small cell, VASP's HSE06 repeated 172 sums of the two relaxation energies to 0.3% of their mean in the wider gaps, and to 0.5% in the narrower. In one more it ended in another electronic state, and was 55% higher. A barrier that rests on an extended curve is rough. Searching 61 defects again, with three times the random moves, found a lower state at 7 of their 183 stable charges (4%).", "definitions": "Q is the mass-weighted distance along the straight line from the higher charge's minimum (x = 0) to the lower's (x = 1). A charge's relaxation energy is its energy at the other's structure above its own minimum. Its phonon energy is from the cell's curvature along Q about that minimum, and its Huang–Rhys factor counts the phonons in its relaxation. A barrier on the curves is the least classical energy at which the two states meet, with the carrier at its band's edge. Tunnelling or a crossing off the line can make a real activation energy far lower, and a repulsive centre's field adds to it. Marcus's is (released − λ)²/4λ, for the mean relaxation energy λ, where the two are within twofold. A capture is inverted if it releases more than the final charge's relaxation energy. Light's energies are vertical ones, between the level and that band's edge. They're given where they lie in the gap and both charges keep the carrier on the defect, and don't show that it glows. A width is at half height, for a Gaussian. It takes one vibration along the line for all those in the cell, and so is narrower than they would give wherever soft and stiff ones both take part. A cross-section is for direct capture by many phonons alone, into one final structure, and is the coefficient over √(3kT/m), with the density-of-states mass. It leaves out capture through excited or hydrogen-like states, other vibrations, Auger capture and light, so a real one can be far larger. The carrier is taken to be in its band, though many oxides trap holes by themselves. A host's atom between the sites, with an empty site beside it, has sometimes just swung aside by about 1 Å, with its bonds whole. A small v is a vacancy.", "notes_with_values_in_HSE06_unless_they_name_another_method": ["In this host HSE06 traps a hole with no defect, about 0.35 eV from its band's edge. So a defect binds one only by as much as its level is deeper than that.", "Some of these results are doubtful; see the notes after them."], "band_gap_eV": {"HSE06": 5.62, "DD-r²SCAN": 6.33, "HISS": 6.49, "r²SCAN": 4.47}, "level_above_valence_band_eV": {"HSE06": 5.4, "DD-r²SCAN": 5.76, "HISS": 6.12, "r²SCAN": 4.55}, "distance_between_the_minima_u½Å": {"HSE06": 2.16, "DD-r²SCAN": 2.23, "HISS": 2.14, "r²SCAN": 1.97}, "longest_move_of_an_atom_Å": {"HSE06": 0.18, "DD-r²SCAN": 0.19, "HISS": 0.18, "r²SCAN": 0.16}, "part_of_each_relaxation_energy_from_ions_beyond_the_cell_eV": 0.29, "states": [{"charge": -1, "net_spin_μB": 0, "structure_in_HSE06": "One F lies on a 3-fold site of O, with 2 Zr at 2.14 to 2.36 Å, 1 Hf at 2.19 Å and 5 O at 2.61 to 2.68 Å. A 4-fold site of O is empty, 3.38 Å from the F.", "relaxation_energy_eV": {"HSE06": 0.78, "DD-r²SCAN": 0.83, "HISS": 0.85, "r²SCAN": 0.67}, "phonon_energy_meV": {"HSE06": 30, "DD-r²SCAN": 30, "HISS": 32, "r²SCAN": 28}, "Huang_Rhys_factor": {"HSE06": 20.0, "DD-r²SCAN": 21.0, "HISS": 21.0, "r²SCAN": 17.0}}, {"charge": -2, "net_spin_μB": 1, "structure_in_HSE06": "One F lies on a 3-fold site of O, with 2 Zr at 2.13 to 2.38 Å, 1 Hf at 2.20 Å and 5 O at 2.59 to 2.69 Å. A 4-fold site of O is empty, 3.41 Å from the F.", "relaxation_is_a_rough_one_from_an_extended_curve_in": "HSE06, DD-r²SCAN and r²SCAN", "relaxation_energy_eV": {"HSE06": 0.64, "DD-r²SCAN": 0.73, "HISS": 0.74, "r²SCAN": 0.51}, "phonon_energy_meV": {"HSE06": 28, "DD-r²SCAN": 29, "HISS": 30, "r²SCAN": 24}, "Huang_Rhys_factor": {"HSE06": 16.0, "DD-r²SCAN": 19.0, "HISS": 18.0, "r²SCAN": 13.0}}], "electron_capture": {"reaction": "F_O–v_O(-1) + e⁻ → F_O–v_O(-2)", "centre": "repulsive", "energy_released_eV": {"HSE06": 0.22, "DD-r²SCAN": 0.57, "HISS": 0.38, "r²SCAN": -0.08}, "barrier_rests_on_an_extended_curve_in": "DD-r²SCAN and r²SCAN", "barrier_on_the_curves_eV": {"HSE06": 0.08, "DD-r²SCAN": 0.01, "HISS": 0.05}, "Marcus's_barrier_eV": {"HSE06": 0.09, "DD-r²SCAN": 0.01, "HISS": 0.05, "r²SCAN": 0.19}, "absorbed_light_that_frees_the_carrier_eV": {"HSE06": 1.0, "DD-r²SCAN": 1.4, "HISS": 1.22, "r²SCAN": 0.59}, "direct_multiphonon_cross_section_at_300_K_cm²": {"HSE06": 2.2e-17, "DD-r²SCAN": 3.1e-16, "HISS": 6.3e-17, "r²SCAN": 2.4e-19}, "its_range_among_the_hybrids_in_decades": 1.1, "in_HSE06": {"coupling_eV_per_u½Å": 0.043, "coupling_taken_at": "F_O–v_O(-2)", "Sommerfeld_factor_at_300_K": 0.015, "coefficient_at_300_K_cm³_per_s": 1.9e-10, "cross_section_cm²": {"150 K": 3.1e-18, "450 K": 5.9e-17}, "its_activation_energy_near_300_K_eV": 0.07}}, "hole_capture": {"reaction": "F_O–v_O(-2) + h⁺ → F_O–v_O(-1)", "centre": "attractive", "energy_released_eV": {"HSE06": 5.4, "DD-r²SCAN": 5.76, "HISS": 6.12, "r²SCAN": 4.55}, "barrier_on_the_curves_eV": {"HSE06": "over 2.5", "DD-r²SCAN": "over 2.5", "HISS": "over 2.5", "r²SCAN": "over 2.5"}, "Marcus's_barrier_eV": {"HSE06": "over 2.5", "DD-r²SCAN": "over 2.5", "HISS": "over 2.5", "r²SCAN": "over 2.5"}, "emitted_light_eV": {"HSE06": 4.62, "DD-r²SCAN": 4.93, "HISS": 5.27, "r²SCAN": 3.88}, "its_width_at_0_K_eV": {"HSE06": 0.47, "DD-r²SCAN": 0.48, "HISS": 0.48, "r²SCAN": 0.45}, "doubts_on_the_cross_section": "In HSE06 the capture releases over three times its relaxation energy, where one vibration gives far too little, and other routes usually take over. The coupling along the line is very weak, as it is where symmetry forbids it, so other vibrations, or a band just past the edge, may carry the capture. An attractive centre often captures much faster through its hydrogen-like states.", "direct_multiphonon_cross_section_at_300_K_cm²": {"HSE06": "under 1e-24", "DD-r²SCAN": "under 1e-24", "HISS": "under 1e-24", "r²SCAN": "under 1e-24"}, "in_HSE06": {"coupling_eV_per_u½Å": 0.0035, "coupling_taken_at": "F_O–v_O(-2)", "Sommerfeld_factor_at_300_K": 18.0}}, "agreement_between_methods": {"the_level_lies": {"in the gap's upper half": "HSE06, DD-r²SCAN and HISS", "outside the gap": "r²SCAN"}, "the_lower_barrier_on_the_curves_is": {"the electron's": "HSE06, DD-r²SCAN, HISS and r²SCAN"}, "the_electron's_capture_is": {"not inverted": "HSE06, DD-r²SCAN, HISS and r²SCAN"}, "the_hole's_capture_is": {"inverted": "HSE06, DD-r²SCAN, HISS and r²SCAN"}, "range_of_λ_among_the_hybrids_as_percent_of_its_mean": 10}, "atoms_in_HSE06": {"orbital_that_takes_the_carrier": "By Löwdin's projections at x = 0.5 and one k-point, which can make like atoms differ, it has 48% on Zr1 (mostly d), 12% on Hf1 (mostly d) and 8% on Zr2 (mostly d), and 6% on the half of the atoms that is furthest from the defect.", "bonds_and_near_distances_that_change_most_Å_from_-1_to_-2": ["Zr1–O11 2.350 → 2.566", "Zr1–Hf3 3.743 → 3.557", "Zr1–Hf1 3.197 → 3.041", "Zr1–Zr2 3.182 → 3.051", "Zr1–O9 2.215 → 2.335", "Zr1–O10 2.154 → 2.238", "Zr1–O3 2.211 → 2.278", "O3–Hf2 2.226 → 2.162", "Zr1–O8 2.201 → 2.249"], "shortest_distances_between_a_vacancy's_neighbours_Å": ["Zr–Zr 3.18 → 3.05 (3.54 in the perfect crystal)", "Zr–Hf 3.20 → 3.04 (3.48 in the perfect crystal)", "Zr–Hf 3.16 → 3.15 (3.43 in the perfect crystal)", "Hf–Zr 3.27 → 3.24 (3.48 in the perfect crystal)", "Hf–Hf 3.55 → 3.50 (3.53 in the perfect crystal)", "Zr–Hf 3.74 → 3.56 (3.90 in the perfect crystal)"], "columns": "atom | place at x = 0, in Å from the defect's middle | move to x = 1, in Å | moments at x = 0 and 1, in μB", "nearest_atoms": ["F1 | -0.26 1.27 -1.09 | 0.01 0.02 -0.02 | 0.00 0.00", "Zr1 | -1.01 -2.10 -0.07 | 0.12 0.07 0.12 | 0.00 0.54", "Zr2 | 1.39 -0.01 0.00 | 0.01 -0.01 -0.01 | 0.00 0.05", "Hf1 | -0.81 0.08 2.26 | 0.01 -0.02 0.00 | 0.00 0.13", "Zr3 | -1.20 2.93 -0.14 | 0.00 -0.01 0.01 | 0.00 0.01", "Hf2 | -0.82 0.03 -2.82 | 0.00 -0.01 0.00 | 0.00 0.01", "Hf3 | 1.87 -2.26 2.32 | -0.02 0.02 -0.01 | 0.00 0.02", "O1 | 0.43 -1.27 3.54 | 0.01 0.00 0.03 | 0.00 0.01", "O2 | 0.93 1.10 1.69 | 0.00 0.01 0.00 | 0.00 -0.01", "O3 | 0.45 -1.22 -1.49 | 0.03 0.06 -0.07 | 0.00 0.03", "O4 | 0.43 3.80 -1.44 | 0.00 0.01 0.00 | 0.00 0.00", "O5 | 2.33 1.79 -0.90 | 0.01 0.01 -0.01 | 0.00 0.00", "O6 | 0.93 1.11 -3.47 | -0.01 0.01 -0.03 | 0.00 0.00", "O7 | -2.87 1.83 -0.90 | -0.01 0.01 0.00 | 0.00 0.00", "O8 | -1.64 -3.21 1.72 | -0.06 -0.06 0.02 | 0.00 0.02", "O9 | -2.16 -0.82 -1.46 | -0.01 0.02 0.00 | 0.00 0.01", "O10 | -0.22 -3.92 -0.92 | 0.02 -0.01 0.01 | 0.00 0.01", "O11 | -2.89 -3.24 -0.90 | -0.01 -0.04 -0.04 | 0.00 0.01"]}, "curves_in_HSE06": {"columns": "x | Q in u½Å | the cell's energy in eV above its own minimum, of F_O–v_O(-1) | of F_O–v_O(-2). Brackets mark a point that the curve leaves out, as one charge's electrons are changing their state there or before it, and a dash one that wasn't obtained.", "points": ["-2.25 | -4.88 | 2.608 | –", "-1.66 | -3.59 | 1.403 | –", "-1.09 | -2.37 | 0.603 | –", "-0.53 | -1.15 | 0.141 | (0.482)", "0.00 | 0.00 | 0.000 | (0.317)", "0.25 | 0.54 | 0.031 | 0.207", "0.50 | 1.08 | 0.124 | 0.099", "0.75 | 1.62 | 0.280 | 0.026", "1.00 | 2.16 | 0.498 | 0.000", "1.59 | 3.44 | 1.259 | 0.157", "2.14 | 4.63 | 2.296 | 0.615", "2.70 | 5.84 | 3.665 | 1.410", "3.27 | 7.08 | 5.425 | 2.609"]}, "host_crystal": {"primitive_cell_Å": ["0.0000 5.0511 0.0000", "-0.0077 0.0000 5.0781", "5.2654 0.0000 -0.0080"], "supercell_matrix": [[-2, 1, -1], [1, -2, -1], [-1, -2, 1]], "nearest_image_Å": 12.5, "means_over_directions_in_r²SCAN": {"optical_permittivity": 4.88, "static_permittivity": 23.6, "mean_longitudinal_optical_phonon_meV": 83}, "masses_of_one_band_and_valley_in_HSE06": {"electron": {"density_of_states": 1.8, "harmonic_mean": 1.8}, "hole": {"density_of_states": 2.5, "harmonic_mean": 1.7}}}, "notes_on_the_results": {"notes_with_values_in_HSE06_unless_they_name_another_method": ["F_O–v_O(-1) is never the lowest charge (a negative U), by at least 0.00 eV: 0 and -2 are equal at 5.10 eV from the valence band's edge, though their lowest states and its own aren't all on one kind of site.", "This F_O–v_O(-2) lies 0.31 eV above the lowest that was found at that charge, which lies on site 1 of O's 4 kinds (1 Hf and 2 Zr at a mean 2.11 Å in the crystal) and site 2 of O's 4 kinds (2 Hf and 1 Zr at a mean 2.11 Å in the crystal). The level between the two charges' lowest states, which needs a change of site, is at 5.09 eV from the valence band's edge.", "In r²SCAN the level lies outside the gap, so one of the two charges would give up its carrier to a band.", "With no defect, this host traps electrons in HSE06, and this level is little deeper than that, if at all. "]}, "run_times": ["HSE06 relaxation and search for lower electronic states in our DFT code, 4 runs (143 atoms): 38 to 53 s each on one H100.", "HSE06 in our DFT code: both charges' relaxations, the points of both curves, and the searches for lower electronic states (143 atoms): 339 s on one H100.", "HSE06 relaxation of the perfect supercell, and band edges in the primitive cell, in our DFT code (144 atoms): 24 s on one H200.", "HSE06 electron–phonon couplings with the band edges in our DFT code (143 atoms): 112 s on one H100.", "DD-r²SCAN in our DFT code: both charges' relaxations, the points of both curves, and the searches for lower electronic states (143 atoms): 437 s on one H100.", "DD-r²SCAN relaxation of the perfect supercell, and band edges in the primitive cell, in our DFT code (144 atoms): 31 s on one H200.", "HISS in our DFT code: both charges' relaxations, the points of both curves, and the searches for lower electronic states (143 atoms): 408 s on one H100.", "HISS relaxation of the perfect supercell, and band edges in the primitive cell, in our DFT code (144 atoms): 34 s on one H200.", "r²SCAN in our DFT code: both charges' relaxations, the points of both curves, and the searches for lower electronic states (143 atoms): 1,711 s on 32 vCPUs (AMD EPYC 9755).", "r²SCAN relaxation of the perfect supercell, and band edges in the primitive cell, in our DFT code (144 atoms): 30 s on 32 vCPUs (AMD EPYC)."]}